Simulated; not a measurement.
{"formula": "MgTiCo4", "space_group": "F-43m", "property": "surface energy and work function", "of": {"face": "(1 1 0)", "termination": "half a plane of Co, with MgTiCo2 at 1.19 Å beneath it as cut"}, "method": {"name": "r²SCAN on a slab", "program": "dft", "known_error": "In our r²SCAN tests on four faces of Fe and Ni, work functions were 0.25 to 1.0 eV too low, and Fe's mean surface energy matched measurement; other magnets' are untested."}, "notes": ["The slab was started in the crystal's magnetic order, and no other was tried at the face.", "The surface stress is rough: in our test on one face of a metal, it went from 0.8 to 1.9 N/m with the mesh and the thickness.", "The moments are sizes, for each element's outermost atoms, however deep those lie. Each is within a sphere whose radius is about 0.4 of its atom's shortest bond, so a change in that bond at the face changes the value by that alone.", "The cut leaves half of one plane on each side, and a face that ends in a whole plane can have very different values.", "The cut breaks 24.9 Mg–Co (2.79 Å), 18.7 Co–Co (2.39 Å), 18.7 Ti–Co (2.79 Å) and 6.2 Mg–Ti (2.92 Å) bonds per nm², for the two new faces together.", "The slab is bare and stoichiometric. A learned potential (PET-OMat) chose its cut and starting positions, from which r²SCAN relaxed it. A reconstruction may have been missed, and no other thickness was tried.", "The remaining notes are on the crystal's structure and ground state.", "r²SCAN puts the magnetic metals Cr, Fe and Co too low in energy beside many of their compounds, so one that has been made can seem unstable, most of all where that element is among its competing phases.", "r²SCAN can give a metal moments that are too large, or that the real one lacks, and can choose the wrong order."], "structure": {"cell": {"a": 6.738}, "sites": [["Mg", "4a", 0, 0, 0], ["Ti", "4c", 0.25, 0.25, 0.25], ["Co", "16e", 0.6246, 0.6246, 0.6246]], "relaxed_in": "r²SCAN", "starting_structure": "a calculated one from the Alexandria database", "slab": {"atoms": 30, "thickness_A": 11.9, "surface_cell": {"a": 4.76, "b": 6.74, "gamma": 90.0}}}, "values": {"surface_energy_J_per_m2": 2.23, "work_function_eV": 4.05, "tensile_surface_stress_averaged_over_directions_N_per_m": 1.6, "outer_atoms_move_out_from_slab_middle_A": {"Co": -0.12}, "moment_within_spheres_of_topmost_atoms_μB": {"Co": 2.03, "Ti": 0.92}, "their_moment_within_spheres_in_the_crystal_μB": {"Co": 1.71, "Ti": 0.82}}, "ground_state": {"method": "r²SCAN", "program": "dft", "energy_above_hull_meV_per_atom": 26, "magnetic_order": "ferrimagnetic"}, "notes_on_the_results": {"notes": ["Another cut of this face gives 2.22 J/m², as the mean of its two sides."]}, "run_times": {"this_property": ["The learned potential PET-OMat, first guess at the structure, which DFT may not use (6 atoms): 12 s on 4 vCPUs (AMD EPYC).", "The learned potential PET-OMat, screening and relaxations of candidate slabs, 3 runs (at most 96 atoms): from 40 s (1 face) to 1.9 min (7 faces) on 16 vCPUs, summing to 3.4 min.", "r²SCAN relaxation in a fixed cell, 6 runs (spin-polarised, cell with vacuum): from 35 s (18 atoms, 64 k-points, 5 steps) to 11 min (36 atoms, 40 k-points, 7 steps) on 16 vCPUs (Intel Xeon), summing to 25 min.", "r²SCAN single point, 8 runs (spin-polarised): from 31 s (18 atoms, 144 k-points, cell with vacuum) to 3.6 min (30 atoms, 108 k-points, cell with vacuum) on 16 vCPUs, summing to 14 min.", "r²SCAN single point, 3 runs (6 atoms, spin-polarised): from 93 s (2,448 k-points) to 2.9 min (3,024 k-points) on 4 vCPUs (AMD EPYC), summing to 6.0 min.", "Together these used 12 vCPU-hours.", "These runs were for 6 cuts of its faces together."]}}